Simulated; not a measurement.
{"formula": "Ba3WO6", "space_group": "C2/m", "property": "quasiparticle band gap", "method": {"name": "G₀W₀ from r²SCAN, without phonons or spin–orbit coupling, but for the values that name the coupling", "program": "dft", "known_error": "In our tests on 47 oxides of early transition metals, G₀W₀ from r²SCAN was nearly always too wide: by 0.3 eV on average against ten band gaps, and by 1.2 against 37 edges of absorption. With Ti, V or Cr that is probably partly because our basis is incomplete."}, "notes": ["For the gap with spin–orbit coupling, each band edge is moved as the coupling moves it in r²SCAN.", "Excitons absorb light below this gap: by some tens of meV in a covalent semiconductor, by up to several tenths of an eV in an oxide, and by 1 to 4 eV where molecular ions or separate groups, such as NO₂⁻ or VO₄³⁻, hold them.", "The DFT code gives the quasiparticle levels, and our own scripts extrapolate them in plane waves and k-points and interpolate them onto a denser mesh of k-points.", "Coordinates of k are in the reciprocal axes of the conventional cell."], "values": {"band_gap_eV": 4.38, "gap_type": "indirect", "valence_top_at": "zone-boundary point k = (0, 0, 0.5)", "conduction_bottom_at": "zone-boundary point k = (1, 0, 0)", "least_direct_gap_eV": 4.78, "least_direct_gap_at": "zone-boundary point k = (1, 0, 0)", "numerical_error_eV": 0.08, "quasiparticle_weight_at_valence_top": 0.75, "quasiparticle_weight_at_conduction_bottom": 0.81, "gap_between_the_same_states_in_r²SCAN_eV": 3.05, "gap_between_the_same_states_with_bare_exchange_eV": 12.7, "band_gap_with_spin_orbit_eV": 4.37, "least_direct_gap_with_spin_orbit_eV": 4.76}, "structure": {"cell": {"a": 10.536, "b": 6.11, "c": 6.317, "beta": 123.55}, "sites": [["Ba", "2a", 0, 0, 0], ["Ba", "4i", 0.2435, 0, 0.7283], ["W", "2d", 0, 0.5, 0.5], ["O", "4i", 0.2951, 0, 0.1988], ["O", "8j", 0.0583, 0.2774, 0.3519]], "relaxed_in": "r²SCAN", "starting_structure": "a calculated one from the Alexandria database"}, "ground_state": {"method": "r²SCAN", "program": "dft", "energy_above_hull_meV_per_atom": 30, "band_gap_eV": 3.05, "band_gap_with_spin_orbit_eV": 3.03, "magnetic_order": "none"}, "notes_on_the_results": {"notes": ["On 48 k-points, with the screening and the empty bands cut off at 100 eV, G₀W₀'s gap is an unconverged 4.09 eV. Extrapolating the mesh, from 18 and 48 points, changes that by 0.00 eV. Extrapolating the basis, by runs with harder PAW files and cutoffs of up to 260 eV on a coarser mesh, and by a remainder that is fitted to higher cutoffs in small cells, changes it by +0.30 eV. The numerical error is about ±0.08 eV, mostly from the basis.", "Spin–orbit coupling changes r²SCAN's gap by under 0.02 eV.", "The remaining notes are on the crystal's structure and ground state.", "The crystal lies 30 meV per atom above another structure of this formula, one built by analogy with a form of Sr₃WO₆, in space group P1."]}, "run_times": {"this_property": ["G₀W₀@r²SCAN quasiparticle energies with their ground state, 4 runs (10 atoms): from 12 s (6 k-points, 425 bands, 100 eV screening cutoff) to 47 s (6 k-points, 863 bands, 165 eV screening cutoff) on 4 vCPUs (AMD EPYC), summing to 1.8 min.", "G₀W₀@r²SCAN quasiparticle energies with their ground state, 2 runs (10 atoms): 19 s (48 k-points, 425 bands, 100 eV screening cutoff) and 39 s (6 k-points, 1,660 bands, 260 eV screening cutoff) on 16 vCPUs (AMD EPYC).", "r²SCAN single point with band energies (10 atoms, 48 k-points, bands at 17 k-points): 9 s on 4 vCPUs (Intel Xeon).", "r²SCAN+SOC single point with band energies (10 atoms, 48 k-points, with a search for the band edges over many further k-points): 9 s on 16 vCPUs (AMD EPYC).", "Together these used 25 vCPU-minutes."]}}